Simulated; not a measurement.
{"property": "capture of carriers at a defect's level", "host": "β-Ga₂O₃", "formula": "Ga2O3", "space_group": "C2/m", "defect": "C on a site of O next to C on a site of O", "symbol": "C_O–C_O", "level": "(+1/0)", "lies_on": "site 3 of O's 3 kinds (3 Ga at a mean 1.87 Å in the crystal) and site 3 of O's 3 kinds (3 Ga at a mean 1.87 Å in the crystal)", "method": "Every value is calculated by DFT, and not measured, in our plane-wave PAW DFT code. Each is under its method's name: the screened hybrid HSE06; DD-r²SCAN, which is r²SCAN with a share of 1/ε∞ = 0.265 of unscreened exact exchange; the middle-range hybrid HISS; or plain r²SCAN, whose gap is too narrow. The cell has 170 sites, on r²SCAN's lattice, with one mean-value k-point and smooth cutoffs centred on 510 eV (HSE06 and HISS) and 540 eV (DD-r²SCAN and r²SCAN). Each charge's start came from a search of many sites, shapes and spins in r²SCAN and HSE06, on an earlier build. HSE06 relaxed those starts. To find two states that a downhill path joins, one charge's structure is then given the other charge and relaxed. Each method relaxed both states at those spins, and followed each along the line through the minima, with closed shells kept unpolarised. Lower electronic states were searched for at both minima's structures, and not at the other points. The points take a looser SCF tolerance than the default, which moved a test's energy by under 0.2 meV. Where the carrier leaves its orbital on the defect, the difference of the two curves is extended as a straight line. Levels have Kumagai and Oba's correction (Phys. Rev. B 89, 195205), and count from that method's own band edges. The ions beyond the cell are added, as a second vibration that a point charge displaces, to the relaxation energies, Huang–Rhys factors, light, barriers and cross-sections. Cross-sections follow Alkauskas, Yan and Van de Walle (Phys. Rev. B 90, 075202), on each method's anharmonic curves. All take HSE06's electron–phonon coupling with the bands within 26 meV of the edge, uncorrected for the cell's charge, and a point charge's Sommerfeld factor at HSE06's harmonic mean mass. That analysis is by our own code. There is no spin–orbit coupling, dispersion term, vibrational entropy or narrowing of the gap by vibrations.", "lab_check": {"result": "This kind missed most of the marks that were set before it was compared with measurements. Only its levels passed. The figures are HSE06's, mostly for Si, Ge and GaN, and no gate oxide or silicon nitride was checked.", "levels": "Passed in HSE06 and DD-r²SCAN, and missed in the other two. 55 of 57 were found, and missed by 0.13 eV on average (10% of the gap), and by up to 0.67. DD-r²SCAN's missed by 0.13, HISS's by 0.18 and r²SCAN's by 0.28. Differences within a host missed by 0.14 eV, which is 90% of their mean size, though those over 0.2 eV had the right sign in 93% of pairs. The only three in oxides (Ga₂O₃ and ZnO) were all about 0.4 eV too shallow (34 to 71% of their depth). HSE06's gaps of GaN and AlN are 8% too narrow, and the other hybrids' 5 to 16% too wide. Oxides' gaps may be further off.", "relaxation_energies": "Missed. 20 were too large by 0.17 eV on average (53% of the measured mean), as an offset and not a factor, and the other hybrids' were larger still. In GaN about 0.07 eV of that comes from how the measured ones are defined. Changes within a host were good to 28%, and those over 0.1 eV had the right sign in 96% of pairs. Ten phonon energies were 37% too low, largely as they leave out the ions beyond the cell.", "light": "Missed. All 16 energies were too low, by 0.45 eV on average (17%; DD-r²SCAN's missed by 12% and HISS's by 11%) and by up to 1.3 in ZnO, though changes over 0.2 eV within a host all had the right sign. Ten widths in GaN were within 11% on average, but their order was unreliable.", "cross_sections": "Missed badly. 30 of 44 got a value. The 16 that release under three times their relaxation energy were off by a median factor of 10, and by up to 10⁵. The other 14 were off by a median factor of about 6,000, and by up to 10¹⁰ or more, nearly all too low, as were all 7 at attractive centres.", "barriers": "Missed. The cross-sections' own had a value for only 11, which missed by 0.02 eV on average, or as much as their size. Of the 16 classical barriers on the curves, 8 were under 0.1 eV, and the rest were 0.12 to 2.3 eV. So a high barrier or a small cross-section here doesn't show that the real capture is slow."}, "known_error": "A random sample, of 69 levels of 25 defects, was repeated in HSE06 in a cell about twice as large, at one k-point. In gaps over 2 eV the levels moved by 0.3% of the gap on average, the relaxation energies by 1.5% of their mean and the barriers by 5% of theirs. In narrower gaps those were 1.3%, 7% and 27%, the last mostly in a few cases. Cross-sections typically moved under twofold, but at worst by over 10⁵ (in Ge). By the later, fuller set of those repeats, about one in nine distances between the minima, and one in seven Huang–Rhys factors, moved by 10% or more. Searching 26 crossings in all coordinates changed their barriers by about 20% of their mean, and lowered 5 by over 0.1 eV. In a small cell, VASP's HSE06 repeated 172 sums of the two relaxation energies to 0.3% of their mean in the wider gaps, and to 0.5% in the narrower. In one more it ended in another electronic state, and was 55% higher. A barrier that rests on an extended curve is rough. Searching 61 defects again, with three times the random moves, found a lower state at 7 of their 183 stable charges (4%).", "definitions": "Q is the mass-weighted distance along the straight line from the higher charge's minimum (x = 0) to the lower's (x = 1). A charge's relaxation energy is its energy at the other's structure above its own minimum. Its phonon energy is from the cell's curvature along Q about that minimum, and its Huang–Rhys factor counts the phonons in its relaxation. A barrier on the curves is the least classical energy at which the two states meet, with the carrier at its band's edge. Tunnelling or a crossing off the line can make a real activation energy far lower, and a repulsive centre's field adds to it. Marcus's is (released − λ)²/4λ, for the mean relaxation energy λ, where the two are within twofold. A capture is inverted if it releases more than the final charge's relaxation energy. Light's energies are vertical ones, between the level and that band's edge. They're given where they lie in the gap and both charges keep the carrier on the defect, and don't show that it glows. A width is at half height, for a Gaussian. It takes one vibration along the line for all those in the cell, and so is narrower than they would give wherever soft and stiff ones both take part. A cross-section is for direct capture by many phonons alone, into one final structure, and is the coefficient over √(3kT/m), with the density-of-states mass. It leaves out capture through excited or hydrogen-like states, other vibrations, Auger capture and light, so a real one can be far larger. The carrier is taken to be in its band, though many oxides trap holes by themselves. A host's atom between the sites, with an empty site beside it, has sometimes just swung aside by about 1 Å, with its bonds whole. A small v is a vacancy.", "notes_with_values_in_HSE06_unless_they_name_another_method": ["In this host HSE06 traps a hole with no defect, about 0.24 eV from its band's edge. So a defect binds one only by as much as its level is deeper than that.", "Some of these results are doubtful; see the notes after them."], "band_gap_eV": {"HSE06": 4.21, "DD-r²SCAN": 5.54, "HISS": 5.39, "r²SCAN": 3.02}, "level_above_valence_band_eV": {"HSE06": 2.37, "DD-r²SCAN": 3.15, "HISS": 2.99, "r²SCAN": 1.59}, "distance_between_the_minima_u½Å": {"HSE06": 2.08, "DD-r²SCAN": 2.1, "HISS": 2.13, "r²SCAN": 2.02}, "longest_move_of_an_atom_Å": {"HSE06": 0.07, "DD-r²SCAN": 0.08, "HISS": 0.08, "r²SCAN": 0.07}, "part_of_each_relaxation_energy_from_ions_beyond_the_cell_eV": 0.3, "states": [{"charge": 1, "net_spin_μB": 1, "structure_in_HSE06": "One C lies 0.76 Å from a 3-fold site of O, with 1 C at 1.30 Å, 3 Ga at 2.12 to 2.16 Å and 2 O at 2.73 Å. One C lies 0.76 Å from a 3-fold site of O, with 1 C at 1.30 Å, 3 Ga at 2.12 to 2.16 Å and 2 O at 2.73 Å. Those two atoms are 1.30 Å apart.", "relaxation_energy_eV": {"HSE06": 1.02, "DD-r²SCAN": 1.08, "HISS": 1.11, "r²SCAN": 0.93}, "phonon_energy_meV": {"HSE06": 37, "DD-r²SCAN": 38, "HISS": 38, "r²SCAN": 36}, "Huang_Rhys_factor": {"HSE06": 23.0, "DD-r²SCAN": 24.0, "HISS": 25.0, "r²SCAN": 21.0}}, {"charge": 0, "net_spin_μB": 0, "structure_in_HSE06": "One C lies 0.74 Å from a 3-fold site of O, with 1 C at 1.37 Å and 3 Ga at 2.02 to 2.09 Å. One C lies 0.74 Å from a 3-fold site of O, with 1 C at 1.37 Å and 3 Ga at 2.02 to 2.09 Å. Those two atoms are 1.37 Å apart.", "relaxation_energy_eV": {"HSE06": 1.12, "DD-r²SCAN": 1.18, "HISS": 1.22, "r²SCAN": 1.05}, "phonon_energy_meV": {"HSE06": 41, "DD-r²SCAN": 42, "HISS": 42, "r²SCAN": 40}, "Huang_Rhys_factor": {"HSE06": 24.0, "DD-r²SCAN": 25.0, "HISS": 26.0, "r²SCAN": 22.0}}], "electron_capture": {"reaction": "C_O–C_O(+1) + e⁻ → C_O–C_O(0)", "centre": "attractive", "energy_released_eV": {"HSE06": 1.84, "DD-r²SCAN": 2.39, "HISS": 2.4, "r²SCAN": 1.43}, "barrier_rests_on_an_extended_curve_in": "DD-r²SCAN and HISS", "barrier_on_the_curves_eV": {"r²SCAN": 0.03}, "Marcus's_barrier_eV": {"HSE06": 0.14, "DD-r²SCAN": 0.35, "HISS": 0.33, "r²SCAN": 0.05}, "emitted_light_eV": {"HSE06": 0.71, "DD-r²SCAN": 1.21, "HISS": 1.19, "r²SCAN": 0.38}, "its_width_at_0_K_eV": {"HSE06": 0.56, "DD-r²SCAN": 0.58, "HISS": 0.59}, "absorbed_light_that_frees_the_carrier_eV": {"HSE06": 2.86, "DD-r²SCAN": 3.47, "HISS": 3.52, "r²SCAN": 2.36}, "doubts_on_the_cross_section": "An attractive centre often captures much faster through its hydrogen-like states.", "direct_multiphonon_cross_section_at_300_K_cm²": {"HSE06": 1.2e-16, "DD-r²SCAN": 1.7e-18, "HISS": 2.5e-18, "r²SCAN": 6.8e-16}, "its_range_among_the_hybrids_in_decades": 1.8, "in_HSE06": {"coupling_eV_per_u½Å": 0.0062, "coupling_taken_at": "C_O–C_O(0)", "Sommerfeld_factor_at_300_K": 7.7, "coefficient_at_300_K_cm³_per_s": 2.7e-09, "cross_section_cm²": {"150 K": 1.2e-16, "450 K": 1.4e-16}, "its_activation_energy_near_300_K_eV": 0.01}}, "hole_capture": {"reaction": "C_O–C_O(0) + h⁺ → C_O–C_O(+1)", "centre": "neutral", "energy_released_eV": {"HSE06": 2.37, "DD-r²SCAN": 3.15, "HISS": 2.99, "r²SCAN": 1.59}, "Marcus's_barrier_eV": {"HSE06": 0.4, "DD-r²SCAN": 0.9, "HISS": 0.71, "r²SCAN": 0.09}, "emitted_light_eV": {"HSE06": 1.35, "DD-r²SCAN": 2.07, "HISS": 1.87, "r²SCAN": 0.66}, "its_width_at_0_K_eV": {"HSE06": 0.52, "DD-r²SCAN": 0.54, "HISS": 0.55, "r²SCAN": 0.5}, "absorbed_light_that_frees_the_carrier_eV": {"HSE06": 3.49, "DD-r²SCAN": 4.33, "HISS": 4.2, "r²SCAN": 2.64}, "doubts_on_the_cross_section": "The coupling along the line is very weak, as it is where symmetry forbids it, so other vibrations, or a band just past the edge, may carry the capture. With the coupling at C_O–C_O(0) instead, HSE06 gives 1.2e-23 cm².", "direct_multiphonon_cross_section_at_300_K_cm²": {"HSE06": 1.8e-22, "DD-r²SCAN": "under 1e-24", "HISS": "under 1e-24", "r²SCAN": 4e-19}, "in_HSE06": {"coupling_eV_per_u½Å": 0.0007, "coupling_taken_at": "C_O–C_O(+1)", "Sommerfeld_factor_at_300_K": 1.0, "coefficient_at_300_K_cm³_per_s": 1.1e-15, "cross_section_cm²": {"150 K": 5.6e-23, "450 K": 7.6e-22}, "its_activation_energy_near_300_K_eV": 0.08}}, "agreement_between_methods": {"the_level_lies": {"in the gap's upper half": "HSE06, DD-r²SCAN, HISS and r²SCAN"}, "the_lower_barrier_on_the_curves_is": {"the electron's": "HSE06, DD-r²SCAN, HISS and r²SCAN"}, "the_electron's_capture_is": {"inverted": "HSE06, DD-r²SCAN, HISS and r²SCAN"}, "the_hole's_capture_is": {"inverted": "HSE06, DD-r²SCAN, HISS and r²SCAN"}, "range_of_λ_among_the_hybrids_as_percent_of_its_mean": 8}, "atoms_in_HSE06": {"orbital_that_takes_the_carrier": "By Löwdin's projections at x = 0.5 and one k-point, which can make like atoms differ, it has 23% on C2 (mostly p), 23% on C1 (mostly p), 8% on Ga6 (mostly s) and 8% on Ga5 (mostly s), and 1% on the half of the atoms that is furthest from the defect.", "bonds_and_near_distances_that_change_most_Å_from_+1_to_0": ["Ga6–C2 2.164 → 2.024", "Ga5–C1 2.164 → 2.024", "O1–Ga6 2.126 → 2.198", "Ga5–O2 2.126 → 2.198", "Ga5–O4 2.129 → 2.194", "Ga6–O3 2.129 → 2.194"], "columns": "atom | place at x = 0, in Å from the defect's middle | move to x = 1, in Å | moments at x = 0 and 1, in μB | Bader charges likewise", "nearest_atoms": ["C1 | 0.19 0.00 -0.62 | 0.07 0.00 -0.01 | 0.21 0.00 | -0.77 -0.90", "C2 | -0.19 0.00 0.62 | -0.07 0.00 0.01 | 0.21 0.00 | -0.77 -0.90", "Ga1 | -0.81 -1.56 -1.66 | 0.02 0.07 0.00 | 0.04 0.00 | 1.87 1.83", "Ga2 | 0.81 1.56 1.66 | -0.02 -0.07 0.00 | 0.04 0.00 | 1.87 1.83", "Ga3 | -0.82 1.56 -1.65 | 0.02 -0.07 0.00 | 0.04 0.00 | 1.87 1.83", "Ga4 | 0.82 -1.56 1.65 | -0.02 0.07 0.00 | 0.04 0.00 | 1.87 1.83", "Ga5 | 2.32 0.00 -1.01 | -0.07 0.00 -0.01 | 0.08 0.00 | 1.94 1.88", "Ga6 | -2.32 0.00 1.01 | 0.07 0.00 0.01 | 0.08 0.00 | 1.94 1.88", "O1 | -2.16 1.59 -0.39 | 0.00 0.06 -0.04 | 0.03 0.00 | -1.33 -1.34", "O2 | 2.16 -1.59 0.39 | 0.00 -0.06 0.04 | 0.03 0.00 | -1.33 -1.34", "O3 | -2.15 -1.59 -0.40 | -0.01 -0.07 -0.03 | 0.03 0.00 | -1.33 -1.34", "O4 | 2.15 1.59 0.40 | 0.01 0.06 0.03 | 0.03 0.00 | -1.33 -1.34"]}, "curves_in_HSE06": {"columns": "x | Q in u½Å | the cell's energy in eV above its own minimum, of C_O–C_O(+1) | of C_O–C_O(0). Brackets mark a point that the curve leaves out, as one charge's electrons are changing their state there or before it, and a dash one that wasn't obtained.", "points": ["-2.70 | -5.63 | (3.369) | –", "-1.45 | -3.01 | (1.089) | –", "-0.93 | -1.94 | 0.594 | (2.724)", "-0.44 | -0.92 | 0.137 | 1.680", "0.00 | 0.00 | 0.000 | 0.824", "0.25 | 0.52 | 0.044 | 0.469", "0.50 | 1.04 | 0.179 | 0.211", "0.75 | 1.56 | 0.404 | 0.053", "1.00 | 2.08 | 0.723 | 0.000", "1.41 | 2.93 | 1.440 | 0.145", "1.82 | 3.79 | 2.435 | 0.608", "2.24 | 4.66 | 3.690 | 1.410", "2.67 | 5.55 | (5.006) | 2.612"]}, "host_crystal": {"primitive_cell_Å": ["0.0000 3.0398 0.0000", "-1.3888 0.0000 5.6410", "6.1283 -1.5199 0.0022"], "supercell_matrix": [[-2, -2, -1], [-4, 1, 0], [1, -1, -2]], "nearest_image_Å": 12.6, "means_over_directions_in_r²SCAN": {"optical_permittivity": 3.78, "static_permittivity": 11.0, "mean_longitudinal_optical_phonon_meV": 80}, "masses_of_one_band_and_valley_in_HSE06": {"electron": {"density_of_states": 0.27, "harmonic_mean": 0.27}, "hole": {"density_of_states": 3.7, "harmonic_mean": 3.6}}}, "notes_on_the_results": {"notes_with_values_in_HSE06_unless_they_name_another_method": ["This C_O–C_O(+1) lies 0.62 eV above the lowest that was found at that charge, which lies on site 1 of O's 3 kinds (3 Ga at a mean 1.91 Å in the crystal) and site 1 of O's 3 kinds (3 Ga at a mean 1.91 Å in the crystal). The level between the two charges' lowest states, which needs a change of site, is at 2.99 eV from the valence band's edge.", "C_O–C_O(0) is never the lowest charge (a negative U), by at least 0.06 eV: +1 and -1 are equal at 2.93 eV from the valence band's edge, though their lowest states and its own aren't all on one kind of site.", "In the search for starts C_O–C_O(0) had another spin within 0.1 eV, so its spin is undecided.", "In r²SCAN the search's lowest C_O–C_O(0) had a net spin of 2 μB, but that method's values here are at HSE06's spin.", "At the other charge's structure C_O–C_O(0) has a lower electronic state than the one whose values are given: by 0.05 eV in HSE06 (net spin 0 μB), 0.11 eV in DD-r²SCAN (net spin 0 μB), 0.06 eV in HISS (net spin 0 μB) and 0.11 eV in r²SCAN (net spin 0 μB)."]}, "run_times": ["HSE06 relaxation and search for lower electronic states in our DFT code, 4 runs (170 atoms): 23 to 36 s each on one H100.", "HSE06 in our DFT code: both charges' relaxations, the points of both curves, and the searches for lower electronic states (170 atoms): 246 s on one H100.", "HSE06 relaxation of the perfect supercell, and band edges in the primitive cell, in our DFT code (170 atoms): 19 s on one H200.", "HSE06 electron–phonon couplings with the band edges in our DFT code (170 atoms): 156 s on one H100.", "DD-r²SCAN in our DFT code: both charges' relaxations, the points of both curves, and the searches for lower electronic states (170 atoms): 333 s on one H100.", "DD-r²SCAN relaxation of the perfect supercell, and band edges in the primitive cell, in our DFT code (170 atoms): 17 s on one H200.", "HISS in our DFT code: both charges' relaxations, the points of both curves, and the searches for lower electronic states (170 atoms): 285 s on one H100.", "HISS relaxation of the perfect supercell, and band edges in the primitive cell, in our DFT code (170 atoms): 51 s on one H200.", "r²SCAN in our DFT code: both charges' relaxations, the points of both curves, and the searches for lower electronic states (170 atoms): 1,007 s on 32 vCPUs (Intel Xeon 6975P-C).", "r²SCAN relaxation of the perfect supercell, and band edges in the primitive cell, in our DFT code (170 atoms): 20 s on 32 vCPUs (AMD EPYC)."]}